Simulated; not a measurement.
{"property": "the formation energy and dipole of a step, from a vicinal face", "crystal": "bcc W", "terrace": "(211)", "step": "the step along [0-11] (that of faces tilted towards (100))", "vicinal_face": "(12 5 5)", "PBEsol_sizes_ang": {"terraces' width": 15.49, "step's period": 4.46, "step's height": 1.29}, "series": ["The step along [0-11] (that of faces tilted towards (100)) on W(211), by the terraces' width", "The step along [0-11] (that of faces tilted towards (100)) between (211) terraces, on the (12 5 5) faces of bcc crystals, by the crystal"], "method": "Plane-wave PAW DFT in VASP 6.6.1, in r²SCAN+rVV10, PBEsol, RPBE and LDA, with the dataset W_sv (made for PBE), a cutoff of 400 eV and 0.3 eV of first-order Methfessel–Paxton smearing, from which the energies are extrapolated to none. In rVV10, b is 11.95. PBEsol relaxed the atoms, keeping their symmetry, until no force passed 0.009 eV/Å, with rough real-space projectors and 11 k-points in the whole zone. Each method's energy is a single point on that structure, stretched to the method's own bulk lattice, on 64 k-points in PBEsol and as dense a mesh in the others. Each slab's energy includes a small correction for the truncation of its Ewald sum. The runs have no spin. There is no spin–orbit, zero-point or thermal term. No reconstruction was tried, though some real faces and edges have one.", "definitions": "A vicinal face is a regular staircase of terraces and steps, each one layer high. The step's energy is the face's energy less that of its terraces, for each period or length of step, so it includes the steps' interaction at this spacing. The terraces' part is read from a straight line through the energies of relaxed flat slabs of 6 to 20 layers, whose single points have 910 k-points, at as many W atoms for the area projected on the terrace. That fit, and the mean that gives the terrace's work function, weight the thicker slabs more. No rotation maps this terrace onto itself, so of two steps that descend opposite ways along its mirror line, only the sum of the energies is free of convention. Each one's own depends on our counting the terraces' area by perpendicular projection. The dipole is the fall in the work function from the flat terrace's, times the face's area for each period of step and the vacuum's permittivity, and is positive with its positive end outward. Each slab was cut from the bulk crystal with a centre of inversion, so that its two faces are alike, and no atom is held. Lengths are in Å, and atoms are listed from the outermost in. Neighbours are those within 3.28 Å as cut. An atom's move and the mean change in its distances to them are from the slab as cut. Its d centre is the mean energy of its filled d states, relative to the Fermi level.", "known_errors": "This method missed our check against 13 measured step energies, some of which are free energies at high temperature. r²SCAN+rVV10's median error was 17% (PBEsol 11%, LDA 14%, RPBE 41%), within our mark of 20%, but only 61% of clearly different pairs came in the right order, where we asked for 80%. Its eight values on Cu, Ag, Pt and Pb were all within 20%, and two on TiN(100) within 31%. On Nb(110) it was five times the measured value, whose surface probably held oxygen. Its dipoles were 28% under the measured one on Cu(111), and 76% under on Pt(111). In PBEsol tests, steps' energies on Cu(111), Cu(100), Ru(0001), Mo(110) and Ir(111) stayed within ±1.5% in slabs 16 to 24 Å thick. Al's were up to 17% higher at 18 Å than at 24 Å with a denser k-mesh and wider smearing, and their dipoles were up to 3.5 times as large, or of the other sign. From 24 to 36 Å, four of Al's then stayed within ±3%, though their dipoles still moved by 10 to 28%. One on Ir(110) varied by ±9% from 18 to 30 Å, one on Pb(100) by ±10% from 18 to 24 Å, and one on Pb(111) by ±13% from 18 to 36 Å. On wide terraces of Cu and Ag, a k-mesh 1.7 times as dense each way moved them by 1 to 3%. Relaxing in each method moved those on Cu, Ru, Mo and TiN(100) by at most 0.5%. None of 13 steps found a lower structure when shaken in a cell twice as long.", "step_energy_meV_per_period": {"r²SCAN+rVV10": 739, "PBEsol": 670, "RPBE": 625, "LDA": 670}, "step_energy_meV_per_ang": {"r²SCAN+rVV10": 164.9, "PBEsol": 150.2, "RPBE": 138.1, "LDA": 150.8}, "agreement": "The methods agree on its sign, and their range is 17% of their mean.", "changes_in_PBEsol's_energy_per_period_in_numerical_checks": {"a slab about 13 Å thick in place of 18": "+30 meV (5%)", "a k-mesh about 1.25 times as coarse each way": "+1 meV (0%)", "the two flat slabs of the nearest thicknesses in place of the line through all": "-8 meV (1%)"}, "trial_with_spin": "In r²SCAN+rVV10, on the relaxation's k-mesh and begun with 1 μB on each transition-metal atom, the thinner slab kept up to 0.09 μB on an atom, and changed in energy by -5 meV for each period of step, with its terrace and all that lies beneath.", "vicinal_face's_surface_energy_J_per_m2": {"r²SCAN+rVV10": 4.248, "PBEsol": 3.951, "RPBE": 3.419, "LDA": 4.007}, "vicinal_face's_work_function_eV": {"r²SCAN+rVV10": 4.32, "PBEsol": 4.3, "RPBE": 4.06, "LDA": 4.5}, "step_dipole_debye_per_period": {"r²SCAN+rVV10": 0.243, "PBEsol": 0.215, "RPBE": 0.229, "LDA": 0.199}, "change_in_PBEsol's_dipole_on_the_thinner_slab": "-0.024 debye (11%)", "in_PBEsol": {"missing_neighbours_per_period_beyond_the_terraces'": 0.67, "estimate_from_the_terrace's_energy_and_square_roots_of_neighbour_counts_meV_per_period": 254, "fall_in_the_step's_energy_by_relaxation_meV_per_period": -6, "slab": {"face": "(12 5 5)", "atoms": {"W": 79}, "thickness_in_the_terrace's_layers": 13.9, "cell_ang": [[4.464, 0.0, 0.0], [2.232, 15.544, 0.0], [0.0, 0.0, 29.7]], "upper_face's_atoms_that_lack_neighbours": ["W at 4.46 12.98 23.47; 7 neighbours; moved by +0.00 +0.00 -0.22; bonds -3.5%; d centre -2.13 eV", "W at 4.46 10.35 23.28; 8 neighbours; moved by +0.00 +0.10 -0.18; bonds -3.1%; d centre -2.31 eV", "W at 4.46 7.63 23.07; 8 neighbours; moved by +0.00 +0.10 -0.16; bonds -2.5%; d centre -2.21 eV", "W at 4.46 4.90 22.85; 8 neighbours; moved by +0.00 +0.09 -0.16; bonds -2.5%; d centre -2.20 eV", "W at 4.46 2.14 22.64; 8 neighbours; moved by +0.00 +0.06 -0.15; bonds -2.4%; d centre -2.21 eV", "W at 2.23 14.97 22.46; 10 neighbours; moved by +0.00 +0.07 -0.10; bonds -1.3%; d centre -2.26 eV", "W at 2.23 12.21 22.33; 12 neighbours; moved by +0.00 +0.04 +0.00; bonds -1.0%; d centre -2.76 eV", "W at 2.23 9.49 22.12; 12 neighbours; moved by +0.00 +0.03 +0.02; bonds -0.7%; d centre -2.69 eV", "W at 2.23 6.75 21.89; 12 neighbours; moved by +0.00 +0.02 +0.01; bonds -0.8%; d centre -2.70 eV", "W at 2.23 4.03 21.68; 12 neighbours; moved by +0.00 +0.02 +0.03; bonds -0.7%; d centre -2.69 eV", "W at 2.23 1.29 21.46; 12 neighbours; moved by +0.00 +0.01 +0.04; bonds -0.6%; d centre -2.66 eV", "W at 4.46 14.11 21.22; 13 neighbours; moved by +0.00 +0.01 +0.02; bonds -0.6%; d centre -3.04 eV"]}}, "terrace's_surface_energy_J_per_m2": {"r²SCAN+rVV10": 4.093, "PBEsol": 3.81, "RPBE": 3.29, "LDA": 3.864}, "terrace's_work_function_eV": {"r²SCAN+rVV10": 4.45, "PBEsol": 4.42, "RPBE": 4.19, "LDA": 4.61}, "bulk_lattices_ang": {"r²SCAN+rVV10": {"a": 3.168}, "PBEsol": {"a": 3.156}, "RPBE": {"a": 3.198}, "LDA": {"a": 3.142}}, "doubts": ["Some of these results are doubtful; see the notes after them."], "notes_on_the_results": {"doubts": ["In r²SCAN+rVV10, spin lowers the thinner slab by 5 meV for each period of step, so that method's values, which are without spin, aren't of its lowest state. The other methods weren't tried with spin."]}, "run_times": ["r²SCAN+rVV10 fit of a bulk lattice, in VASP (1 atoms): 93 s on 16 vCPUs (AMD EPYC).", "PBEsol fit of a bulk lattice, in VASP (1 atoms): 35 s on 16 vCPUs (AMD EPYC).", "RPBE fit of a bulk lattice, in VASP (1 atoms): 32 s on 16 vCPUs (AMD EPYC).", "LDA fit of a bulk lattice, in VASP (1 atoms): 31 s on 16 vCPUs (AMD EPYC).", "PBEsol relaxation of a slab, in VASP, 2 runs (57 to 79 atoms): 1,879 to 2,212 s each on 32 vCPUs (AMD EPYC, Intel Xeon).", "r²SCAN+rVV10 single point of a slab, in VASP, 3 runs (57 to 79 atoms): 571 to 13,600 s each on 32 vCPUs (AMD EPYC).", "PBEsol relaxation of a slab, in VASP, 15 runs (6 to 20 atoms): 244 to 3,998 s each on 16 vCPUs (AMD EPYC, Intel Xeon).", "r²SCAN+rVV10 single point of a slab, in VASP, 15 runs (6 to 20 atoms): 599 to 5,582 s each on 16 vCPUs (AMD EPYC).", "PBEsol single point of a slab, in VASP, 3 runs (57 to 79 atoms): 2,871 to 6,641 s each on 32 vCPUs (AMD EPYC).", "PBEsol single point of a slab, in VASP, 15 runs (6 to 20 atoms): 238 to 2,689 s each on 16 vCPUs (AMD EPYC).", "RPBE single point of a slab, in VASP (79 atoms): 5,573 s on 32 vCPUs (AMD EPYC).", "RPBE single point of a slab, in VASP, 15 runs (6 to 20 atoms): 147 to 3,346 s each on 16 vCPUs (AMD EPYC, Intel Xeon).", "LDA single point of a slab, in VASP (79 atoms): 5,295 s on 32 vCPUs (AMD EPYC).", "LDA single point of a slab, in VASP, 19 runs (6 to 20 atoms): 195 to 3,162 s each on 16 vCPUs (AMD EPYC, Intel Xeon)."]}